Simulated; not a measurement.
{"formula": "MgBeO2", "space_group": "Pna2_1", "property": "electric field gradients and quadrupole couplings", "method": {"name": "r²SCAN", "program": "dft", "known_error": "In our tests on 74 crystals, 83 quadrupole couplings of various elements lay typically 10% from the measured ones, and within 25% four times in five, though small ones can be far off."}, "notes": ["The gradients are for atoms at rest. Vzz is the tensor's principal value of largest size. A coupling is the size of eQVzz/h, for the isotope's tabulated quadrupole moment Q (Stone, IAEA, INDC(NDS)-0833, 2021). A site's number counts its element's sites in the structure's order.", "The remaining notes are on the crystal's structure and ground state.", "The gap in r²SCAN is typically 20 to 30% too narrow, by our tests."], "caution": "Some of these results are doubtful; see the notes after them.", "values": {"sites": {"Mg": {"Vzz_1e21_V_per_m2": 0.95, "asymmetry": 0.31, "Vzz_axis": "at 89° to its shortest bond (to O)", "isotope": "25Mg", "quadrupole_coupling_size_MHz": 4.59, "highest_NQR_line_MHz": 1.35}, "Be": {"Vzz_1e21_V_per_m2": -0.092, "asymmetry": 0.53, "isotope": "9Be", "quadrupole_coupling_size_MHz": 0.117, "highest_NQR_line_MHz": 0.061}, "O1": {"Vzz_1e21_V_per_m2": -1.86, "asymmetry": 0.99, "isotope": "17O", "quadrupole_coupling_size_MHz": 1.15, "highest_NQR_line_MHz": 0.305}, "O2": {"Vzz_1e21_V_per_m2": 1.95, "asymmetry": 0.39, "isotope": "17O", "quadrupole_coupling_size_MHz": 1.2, "highest_NQR_line_MHz": 0.351}}}, "structure": {"cell": {"a": 5.135, "b": 6.017, "c": 4.679}, "sites": [["Mg", "4a", 0.099, 0.1213, 0], ["Be", "4a", 0.0703, 0.6247, 0.0152], ["O", "4a", 0.0468, 0.5982, 0.3634], ["O", "4a", 0.1083, 0.1504, 0.4261]], "relaxed_in": "r²SCAN", "starting_structure": "a calculated one from the Alexandria database"}, "ground_state": {"method": "r²SCAN", "program": "dft", "energy_above_hull_meV_per_atom": 103, "magnetic_order": "none"}, "notes_on_the_results": {"notes": ["Where the asymmetry is near 1, Vzz's sign and axis say little."]}, "run_times": {"this_property": ["r²SCAN single point with electric field gradients (16 atoms, 240 k-points): 15 s on 4 vCPUs (AMD EPYC)."]}}